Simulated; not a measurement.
{"material": "amorphous SiO₂/largely crystalline HfO₂ with an oxide layer of 75% Sm and 25% Rb", "family": "dipole layers between amorphous silica and largely crystalline hafnia", "design": {"dopant": "Rb", "codopant": "Sm", "share": 75}, "added_cations_1e14_per_cm2": {"Rb": 1.81, "Sm": 5.44}, "method": "Learned potentials made this structure. NEP89 quenched the two films, and PET-MAD relaxed them, and then, with every mass set to 25 u, melted the middle of the stack at 5000 K, held it at 3200 K for 4.5 ps, cooled it to 1400 K in 9 ps and then to 100 K, and relaxed it. r²SCAN in our DFT code at 500 eV (PAW, Γ point, dipole correction) then relaxed it for up to 12 steps, towards 0.12 eV/Å. Atoms tagged 0 stayed where the potentials put them, and those tagged 2 moved as one body. The undoped stacks' and crystalline oxides' values were calculated beforehand in our DFT code, with the same PAW files. A threshold shift is the vacuum step of a blank, which is the same stack with a layer of HfO₂, less this stack's. The learned potential is poor for open 4f shells, so it melted Y in place of Sm, and only the DFT relaxation tells the two apart. There Sm is trivalent, with its 4f electrons held in the core, so their levels are left out of the gap.", "check_against_measurements": "This method missed its check: for six elements, differences between mean shifts were 0.32 V off, where 0.25 was allowed and predicting no change gives 0.44. That supports a large change's direction, and not its size. The other quantities are unchecked. No measured shift was compared for Rb. No measured shift was compared for Sm.", "limits": "There is no silicon channel, gate metal or fixed charge, and the layer was put at the interface by hand. The potentials have no explicit long-range electrostatics. PET-MAD's energies favour large dipoles more than r²SCAN's do, so it probably exaggerates differences between layers. The slab's free faces can set its gap. The melt's height is fixed by an assumed volume for each oxide, which the added thickness mostly repeats.", "note": "This is one small glass. Its step scatters from glass to glass by 0.6 to 1.2 V, depending on the layer, so only the mean of many is a prediction. A state's shares are as our DFT code divides it among the atoms, and another division would give other shares.", "caution": "Some of these results are doubtful; see the notes after them.", "zero_of_the_shifts": "The blank only adds HfO₂ to HfO₂, which should shift nothing, yet its vacuum step lies 0.26 ± 0.05 V from that of the stack with no layer, for an unknown cause. So the zero of these shifts is unsure by about that much, and those from the blank were mostly more negative than the measured ones.", "threshold_shift_of_all_cells_V": {"mean": -0.799, "standard_error": 0.088, "cells": 126, "mean_from_the_stack_with_no_layer": -0.53}, "r2SCAN": {"vacuum_step_hafnia_less_silica_eV": -0.58, "slab_gap_eV": 3.747, "highest_filled_state_shares": {"Si": 0.06, "O": 0.94, "Hf": 0.0, "Rb": 0.01, "Sm": 0.0}, "lowest_empty_state_shares": {"Si": 0.06, "O": 0.61, "Hf": 0.08, "Rb": 0.04, "Sm": 0.21}, "threshold_shift_V": -1.441, "largest_force_left_eV_per_angstrom": 0.131, "dopants": {"Rb": {"effective_coordination_number": 6.05, "oxygen_bond_angstrom": 3.023, "share_of_its_oxygens_on_Si": 0.79, "share_of_its_oxygens_on_Hf": 0.29}, "Sm": {"effective_coordination_number": 5.96, "oxygen_bond_angstrom": 2.344, "share_of_its_oxygens_on_Si": 0.52, "share_of_its_oxygens_on_Hf": 0.56}}, "Si_O_Si_bridges": 41, "oxygens_on_one_Si": 14, "O_O_bonds": 0}, "structure_from_the_learned_potentials": {"cell_angstrom": [10.5, 10.5, 29.0], "elements": "Si O O Si O O Si O O O O O O O O O O O Si Si O Si O O O O Si Si O O Si O O Si Si O Si O Si Si O O O O Si Si O O O O O O O Si Si O O O Si Si Si O O Si O O O Si O O O Si O Hf Hf O Hf O O O Hf O O Hf O O O O O O Hf Hf Hf O O O O Hf O Hf Hf O O Hf Hf O O Hf O Hf Hf O Hf O Hf O Hf O O O O O Hf O O Hf O O O Hf O O O O O O O O O O O Hf O Hf O Rb Sm O Sm O O O Sm O Sm O O Sm Rb O O Sm", "tags": "110110010111001001101111011001000100010100000111100100100011011010001010111222122112212221121211222211121221122221121111221122121121211221221112111111111111111111", "positions_angstrom": [[5.219, 9.519, 10.959], [3.273, 6.742, 9.711], [6.627, 9.704, 5.352], [9.651, 2.915, 12.179], [2.755, 0.992, 12.981], [6.718, 4.893, 7.546], [4.509, 2.993, 8.259], [5.877, 2.941, 9.133], [7.6, 8.615, 7.644], [2.105, 5.34, 14.639], [5.412, 5.879, 10.75], [5.695, 10.422, 12.203], [5.556, 5.339, 5.209], [1.045, 4.351, 5.87], [4.098, 10.019, 9.908], [8.348, 3.036, 8.21], [1.243, 9.675, 5.483], [7.543, 4.599, 10.194], [2.03, 2.217, 12.287], [0.204, 8.68, 6.26], [4.583, 8.177, 11.631], [8.472, 10.216, 17.465], [8.336, 1.967, 12.45], [1.051, 8.959, 10.447], [4.457, 6.346, 7.329], [10.03, 3.031, 10.571], [4.074, 6.737, 11.121], [7.862, 9.688, 6.429], [9.864, 2.401, 6.173], [1.946, 2.248, 10.648], [4.021, 10.445, 8.369], [7.293, 3.114, 5.761], [2.915, 6.08, 5.236], [0.664, 2.266, 9.626], [3.371, 5.82, 8.391], [4.822, 3.277, 6.68], [7.117, 3.914, 8.79], [6.494, 9.29, 10.013], [1.555, 5.878, 6.125], [7.037, 6.023, 10.851], [3.652, 4.265, 8.809], [3.831, 10.454, 5.248], [1.917, 5.953, 7.707], [3.85, 1.557, 8.458], [6.113, 4.17, 6.208], [3.136, 5.002, 13.449], [7.766, 7.111, 9.9], [2.801, 3.582, 12.749], [4.704, 5.002, 13.937], [1.891, 1.73, 6.102], [5.171, 9.845, 7.387], [0.259, 0.782, 9.174], [8.015, 0.734, 6.918], [0.844, 2.901, 6.606], [7.161, 8.507, 15.375], [9.223, 9.119, 5.751], [2.683, 10.059, 7.533], [0.941, 3.118, 8.22], [0.165, 9.633, 9.369], [7.749, 8.628, 9.268], [2.395, 0.167, 6.047], [3.079, 6.104, 12.22], [7.355, 6.013, 12.411], [8.362, 2.306, 6.739], [0.481, 2.258, 12.872], [4.749, 7.971, 5.33], [0.517, 7.113, 5.868], [4.431, 6.442, 5.714], [9.045, 9.429, 9.729], [0.293, 8.938, 7.867], [9.203, 4.285, 12.918], [5.069, 9.499, 5.788], [9.882, 9.537, 17.987], [6.649, 2.168, 19.637], [6.337, 9.061, 19.672], [3.817, 9.124, 21.972], [4.935, 7.376, 22.26], [6.3, 0.373, 23.733], [7.645, 7.545, 19.515], [3.816, 5.63, 21.972], [4.932, 0.375, 22.258], [1.523, 7.821, 17.619], [7.799, 2.606, 17.998], [7.598, 9.118, 23.361], [3.817, 2.127, 21.97], [2.48, 7.31, 19.925], [9.068, 5.622, 21.972], [6.344, 2.119, 21.774], [8.742, 0.369, 23.783], [3.688, 6.935, 16.229], [6.668, 5.723, 19.595], [2.35, 9.123, 23.365], [1.524, 6.23, 16.41], [3.493, 3.877, 23.784], [10.134, 6.6, 15.752], [2.71, 5.41, 18.002], [8.742, 3.867, 23.782], [4.932, 3.878, 22.258], [8.747, 7.371, 23.789], [7.595, 2.118, 23.359], [1.177, 2.191, 19.626], [5.337, 2.018, 18.105], [3.746, 0.465, 16.161], [2.347, 2.125, 23.36], [3.754, 7.381, 18.371], [1.051, 3.876, 23.734], [9.069, 9.118, 21.971], [0.957, 9.058, 19.532], [2.611, 9.922, 19.001], [10.186, 7.37, 22.264], [10.182, 3.87, 22.259], [1.098, 9.114, 21.781], [7.597, 5.62, 23.361], [0.234, 0.393, 20.165], [4.049, 0.382, 18.071], [3.499, 7.378, 23.791], [9.194, 3.917, 18.578], [10.385, 7.295, 20.013], [0.012, 2.451, 18.082], [5.305, 0.401, 20.116], [6.346, 9.117, 21.777], [6.305, 7.371, 23.734], [3.913, 3.738, 18.454], [7.753, 3.939, 20.083], [6.301, 3.874, 23.732], [2.347, 5.626, 23.364], [2.779, 2.027, 18.344], [1.094, 2.119, 21.776], [5.245, 3.819, 19.992], [5.187, 5.665, 15.868], [6.345, 5.621, 21.776], [0.191, 5.378, 17.986], [1.095, 5.619, 21.778], [7.99, 5.476, 18.009], [7.196, 4.343, 15.044], [3.493, 0.377, 23.783], [9.067, 2.118, 21.968], [2.46, 3.893, 19.96], [1.056, 7.37, 23.739], [1.051, 0.375, 23.734], [5.024, 9.008, 18.101], [1.376, 5.62, 19.694], [5.147, 7.357, 20.122], [10.183, 0.37, 22.259], [6.119, 1.811, 14.156], [0.899, 1.198, 15.82], [7.534, 0.16, 13.467], [8.3, 0.681, 16.168], [6.796, 3.691, 13.063], [8.296, 8.574, 14.2], [6.068, 9.579, 14.913], [7.767, 8.77, 16.893], [8.603, 6.068, 14.308], [4.704, 3.843, 16.5], [9.306, 7.241, 17.918], [5.26, 5.857, 18.08], [6.754, 6.936, 15.449], [6.571, 2.495, 16.242], [0.433, 6.36, 10.38], [7.562, 0.085, 18.811], [10.448, 3.906, 20.192], [4.389, 0.338, 14.151]]}, "structure_after_r2SCAN": {"cell_angstrom": [10.5, 10.5, 29.0], "elements": "Si O O Si O O Si O O O O O O O O O O O Si Si O Si O O O O Si Si O O Si O O Si Si O Si O Si Si O O O O Si Si O O O O O O O Si Si O O O Si Si Si O O Si O O O Si O O O Si O Hf Hf O Hf O O O Hf O O Hf O O O O O O Hf Hf Hf O O O O Hf O Hf Hf O O Hf Hf O O Hf O Hf Hf O Hf O Hf O Hf O O O O O Hf O O Hf O O O Hf O O O O O O O O O O O Hf O Hf O Rb Sm O Sm O O O Sm O Sm O O Sm Rb O O Sm", "tags": "110110010111001001101111011001000100010100000111100100100011011010001010111222122112212221121211222211121221122221121111221122121121211221221112111111111111111111", "positions_angstrom": [[5.258, 9.384, 10.886], [3.306, 6.769, 9.688], [6.627, 9.704, 5.352], [9.977, 3.021, 12.105], [2.82, 0.783, 12.848], [6.718, 4.893, 7.546], [4.509, 2.993, 8.259], [5.877, 2.942, 9.132], [7.6, 8.615, 7.644], [2.525, 5.018, 14.515], [5.576, 6.067, 10.585], [5.963, 10.343, 11.945], [5.556, 5.339, 5.209], [1.045, 4.351, 5.87], [4.153, 9.993, 9.886], [8.348, 3.036, 8.21], [1.243, 9.675, 5.483], [7.556, 4.563, 10.209], [2.306, 2.121, 12.18], [0.204, 8.68, 6.26], [4.485, 8.185, 11.684], [8.99, 10.298, 17.18], [8.726, 2.031, 12.346], [0.887, 8.909, 10.493], [4.457, 6.346, 7.329], [10.268, 3.107, 10.499], [4.163, 6.723, 11.067], [7.862, 9.688, 6.429], [9.864, 2.401, 6.173], [2.12, 2.135, 10.55], [4.021, 10.445, 8.369], [7.293, 3.114, 5.761], [2.915, 6.08, 5.236], [0.798, 2.227, 9.59], [3.371, 5.82, 8.391], [4.822, 3.277, 6.68], [7.117, 3.914, 8.79], [6.405, 8.796, 9.944], [1.555, 5.878, 6.125], [7.204, 6.101, 10.732], [3.652, 4.265, 8.809], [3.831, 10.454, 5.248], [1.917, 5.953, 7.707], [3.85, 1.557, 8.458], [6.113, 4.17, 6.208], [3.52, 4.781, 13.288], [8.097, 6.997, 9.704], [3.365, 3.313, 12.585], [5.084, 4.973, 13.686], [1.891, 1.73, 6.102], [5.171, 9.845, 7.387], [0.3, 0.764, 9.16], [8.015, 0.734, 6.918], [0.844, 2.901, 6.606], [7.58, 8.548, 15.205], [9.223, 9.119, 5.751], [2.683, 10.059, 7.533], [0.941, 3.118, 8.22], [0.108, 9.634, 9.371], [7.807, 8.537, 9.227], [2.395, 0.167, 6.047], [3.251, 5.879, 12.086], [7.558, 6.198, 12.263], [8.362, 2.306, 6.739], [0.837, 2.488, 12.827], [4.749, 7.971, 5.33], [0.517, 7.113, 5.868], [4.431, 6.442, 5.714], [8.947, 9.551, 9.707], [0.293, 8.938, 7.867], [9.49, 4.433, 12.682], [5.069, 9.499, 5.788], [10.423, 9.666, 17.657], [7.247, 2.225, 19.367], [6.942, 9.053, 19.377], [4.394, 9.154, 21.678], [5.511, 7.406, 21.966], [6.876, 0.403, 23.439], [8.208, 7.538, 19.279], [4.392, 5.659, 21.678], [5.509, 0.404, 21.964], [1.848, 7.736, 17.406], [8.279, 2.646, 17.668], [8.175, 9.148, 23.067], [4.394, 2.156, 21.676], [3.01, 7.351, 19.688], [9.644, 5.652, 21.678], [6.92, 2.148, 21.48], [9.319, 0.398, 23.489], [4.098, 6.955, 15.951], [7.195, 5.74, 19.278], [2.926, 9.153, 23.071], [2.044, 6.159, 16.168], [4.07, 3.906, 23.49], [10.715, 6.611, 15.436], [3.276, 5.486, 17.826], [9.319, 3.897, 23.488], [5.509, 3.907, 21.964], [9.324, 7.4, 23.495], [8.171, 2.148, 23.065], [1.66, 2.233, 19.344], [5.823, 2.141, 18.003], [4.752, 0.797, 16.021], [2.923, 2.155, 23.066], [4.254, 7.503, 18.105], [1.627, 3.905, 23.44], [9.646, 9.148, 21.677], [1.556, 9.02, 19.244], [3.26, 9.59, 18.408], [10.763, 7.4, 21.97], [10.759, 3.9, 21.965], [1.674, 9.143, 21.487], [8.174, 5.649, 23.067], [0.902, 0.386, 19.85], [4.688, 0.388, 17.936], [4.075, 7.407, 23.497], [9.705, 3.926, 18.242], [10.935, 7.331, 19.742], [0.526, 2.456, 17.768], [5.82, 0.378, 19.82], [6.922, 9.146, 21.483], [6.882, 7.4, 23.44], [4.406, 3.74, 18.268], [8.312, 3.962, 19.788], [6.877, 3.903, 23.438], [2.923, 5.655, 23.07], [3.312, 1.911, 18.228], [1.67, 2.148, 21.482], [5.795, 3.943, 19.745], [5.639, 5.633, 15.658], [6.921, 5.65, 21.482], [0.745, 5.303, 17.662], [1.672, 5.649, 21.484], [8.516, 5.493, 17.694], [7.432, 4.382, 14.85], [4.069, 0.406, 23.489], [9.643, 2.147, 21.674], [2.956, 3.905, 19.698], [1.632, 7.399, 23.445], [1.628, 0.405, 23.44], [5.682, 9.033, 17.785], [1.895, 5.655, 19.405], [5.68, 7.41, 19.814], [10.76, 0.399, 21.965], [6.418, 1.779, 13.757], [1.267, 1.052, 15.583], [7.957, 0.08, 13.12], [8.778, 0.699, 15.85], [7.018, 3.744, 12.783], [8.737, 8.561, 14.045], [6.492, 9.578, 14.664], [8.233, 8.851, 16.69], [8.992, 6.118, 14.132], [5.012, 3.854, 16.285], [9.888, 7.309, 17.582], [5.81, 5.919, 17.756], [7.138, 7.0, 15.31], [6.834, 2.345, 15.955], [0.473, 6.266, 10.406], [8.109, 0.176, 18.551], [10.955, 3.95, 19.887], [4.704, 0.3, 13.903]]}, "notes_on_the_results": {"known_limit": "Where our DFT code holds a lanthanide's 4f shell in the core, it uses pslibrary's PAW files with an added f projector. That projector was set by agreement with VASP, so a repeat in VASP isn't wholly independent. "}, "run_times": ["melt and quench of 2 cells with the learned potential PET-MAD, 64 runs (162 atoms): 2,104 to 6,999 s each on 4 vCPUs (AMD EPYC, Intel Xeon).", "r²SCAN relaxation in our DFT code, 127 runs (162 atoms): 196 to 1,359 s each on 16 vCPUs (AMD EPYC, Intel Xeon).", "HSE06 single point in our DFT code, 4 runs (162 atoms): 490 to 1,117 s each on 16 vCPUs (AMD EPYC, Intel Xeon)."]}